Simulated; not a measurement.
{"formula": "ZnMoO4", "space_group": "C2/c", "property": "relaxed structure and formation energy", "method": {"name": "r²SCAN+rVV10", "program": "dft", "known_error": "On layered crystals in our tests, it missed measured formation enthalpies by 0.08 eV per atom and volumes by 1.9% on average. Its competing phases and elements may have used any of our builds. Put on one zero, their energies agreed within 0.13 meV per atom in nine of ten, but about one magnetic run in fifty ended in another state."}, "notes": ["The hull is built from a list of measured and predicted phases of these elements, in the same method. Most of those were relaxed by a learned potential and then loosely by DFT, which in a few left the potential's cell as it was.", "In our tests the cohesive energies of 22 transition metals missed by 0.4 eV per atom on average, and a compound carries its elements' errors in proportion.", "A label such as O1 counts that element's sites, in the structure's order.", "The formation energy is relative to hcp Zn, bcc Mo and O₂ molecules.", "The gap in r²SCAN+rVV10 is typically 20 to 30% too narrow, by our tests."], "caution": "Some of these results are doubtful; see the notes after them.", "values": {"formation_energy_eV_per_atom": -1.979, "energy_above_hull_meV_per_atom": 49, "cohesive_energy_eV_per_atom": 5.16, "band_gap_eV": 2.96, "gap_is_direct": false, "least_direct_gap_eV": 3.2, "density_g_per_cm3": 5.34, "volume_Å3_per_atom": 11.68, "magnetic_order": "none", "dimensions_of_bonding": 2, "is_polar": false, "nearest_neighbours_Å": {"Mo–O": 1.75, "Zn–O": 1.97}, "neighbours": {"Zn": "6 O (2 at 1.97, 2 at 1.98 and 2 at 2.53 Å)", "Mo": "6 O (2 at 1.75, 2 at 1.88 and 2 at 2.28 Å) [MoO₆ octahedron, uneven bonds, angles 73 to 108°]", "O1": "2 Mo at 1.88 and 2.28 Å and 2 Zn at 1.98 and 2.53 Å", "O2": "1 Mo at 1.75 Å and 1 Zn at 1.97 Å (Mo–O–Zn 118°)"}, "shortest_distances_of_other_pairs_Å": {"Zn–Mo": 3.19, "Mo–Mo": 3.35, "Zn–Zn": 3.57}, "lowest_mixture_of_other_formulas": [{"formula": "Zn3Mo2O9", "space_group": "P2_1/m", "share_of_atoms": 0.778, "formation_energy_eV_per_atom": -1.933, "structure_is_from": "the Materials Project"}, {"formula": "MoO3", "space_group": "P2_1/c", "share_of_atoms": 0.222, "formation_energy_eV_per_atom": -2.093, "structure_is_from": "the Materials Project"}], "energy_above_that_mixture_meV_per_atom": -11}, "measured": ["Measured on ZnMoO4 (wolframite, P2/c): band gap 3.22 eV.", "Measured on ZnMoO4 (P2/c): band gap 3.17 eV (powder, diffuse reflectance).", "Measured on ZnMoO4 (P-1): density 4.34 g/cm³.", "Measured on ZnMoO4 (P-1): formation enthalpy -1139.7 kJ/mol.", "Measured on ZnMoO4 (P-1): formation enthalpy -1139.7 kJ/mol, or -1.9687 eV/atom.", "Measured on ZnMoO4 (P-1): volume 14.27 Å³/atom (diffraction)."], "structure": {"cell": {"a": 6.372, "b": 12.316, "c": 4.742, "beta": 131.13}, "sites": [["Zn", "4e", 0, 0.1084, 0.25], ["Mo", "4e", 0, 0.5959, 0.25], ["O", "8f", 0.2309, 0.4558, 0.2437], ["O", "8f", 0.2248, 0.3205, 0.7548]], "relaxed_in": "r²SCAN+rVV10", "before_relaxation": {"source": "a calculated one from the Alexandria database", "space_group": "C2/c", "cell": {"a": 6.488, "b": 13.875, "c": 4.84, "beta": 131.39}, "sites": [["Zn", "4e", 0, 0.1019, 0.25], ["Mo", "4e", 0, 0.584, 0.25], ["O", "8f", 0.2229, 0.4585, 0.253], ["O", "8f", 0.2362, 0.3385, 0.7846]]}}, "notes_on_the_results": {"notes": ["DFT reaches this structure both by itself and after a learned potential has taken the relaxation's first steps. No distortion of lower symmetry was looked for, except any that an order of spins or orbitals brings, so the crystal may be unstable against one.", "Through its 6 O, Zn shares edges with 2 Zn and 4 Mo, and corners with 2 Mo. Through its 6 O, Mo shares edges with 4 Zn and 2 Mo, and corners with 2 Zn.", "The strongest bonds, judged by their lengths, form layers, and the shortest contact between those is O–O at 2.75 Å.", "The crystal lies 49 meV per atom above another structure of this formula, one from the Materials Project in space group P2/c. That structure has a formation energy of −2.029 eV per atom and 10.8 Å³ per atom, and is listed with 12 atoms in its primitive cell. On its own mesh of k-points, that structure's gap is 2.6 eV in r²SCAN+rVV10. The Materials Project or the COD lists a sample in that space group.", "The MoO₃ in the mixture lies 22 meV per atom below a measured form, which is in space group Pnma (COD 9014987).", "Another structure of this formula, a measured one (COD 1528282) in space group P-1, lies 12 meV per atom below the crystal.", "No moments survive from a start with parallel spins.", "The band gap is indirect, from a point near k = (0.57, 0.98, −0.38) to Γ. The least direct gap lies at Γ. Here k is in the reciprocal axes of the conventional cell."]}, "run_times": {"relaxation_and_ground_state": ["The learned potential PET-MAD, first guess at the structure, which DFT may not use (12 atoms): 8 s on 4 vCPUs (Intel Xeon).", "r²SCAN+rVV10 single point, 2 runs (12 atoms, 60 k-points, spin-polarised): 14 s each on 4 vCPUs (AMD EPYC).", "r²SCAN+rVV10 relaxation, 2 runs (12 atoms): 9 s (60 k-points, 9 steps) and 16 s (252 k-points, 2 steps) on 16 vCPUs (AMD EPYC).", "r²SCAN+rVV10 relaxation, 2 runs (12 atoms): 8 s (45 k-points, 3 steps) and 13 s (36 k-points, 9 steps) on 4 vCPUs (AMD EPYC).", "r²SCAN+rVV10 single point with band energies (12 atoms, 75 k-points, bands at 142 k-points): 8 s on 16 vCPUs (AMD EPYC).", "r²SCAN+rVV10 single point with band energies, 2 runs (12 atoms, 75 k-points): 8 s (bands at 20 k-points) and 8 s (bands at 15 k-points) on 4 vCPUs (AMD EPYC).", "Together these used 14 vCPU-minutes."]}}